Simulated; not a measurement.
{"formula": "LiFeBr4", "space_group": "I-4", "property": "altermagnetism and spin splitting", "method": {"name": "r²SCAN+U+rVV10 (U = 2.5 eV on Fe)", "program": "dft", "known_error": "Its classing of a given order agreed with a second analysis for all 137 antiferromagnets in our tests, so it is as sure as the calculated order and structure."}, "notes": ["These values belong to the calculated collinear order, which may well not be the real one, and another order would have others.", "In the calculated order, spins are opposed in half of the Fe–Fe pairs at 5.71 Å and in half at 6.78 Å. The real crystal's pattern can be another.", "The remaining notes are on the crystal's structure and ground state.", "In our tests on five chlorides and bromides, the gap in r²SCAN with a U was up to 1.5 eV too narrow.", "r²SCAN+U+rVV10 can choose the wrong magnetic order, or give one to a crystal that really has none."], "caution": "The crystal's structure or ground state is in some doubt; see the notes after the results.", "structure": {"cell": {"a": 5.712, "c": 10.882}, "sites": [["Li", "2a", 0, 0, 0], ["Fe", "2c", 0, 0.5, 0.25], ["Br", "8g", 0.2505, 0.2688, 0.1276]], "relaxed_in": "r²SCAN+U+rVV10 (U = 2.5 eV on Fe)", "starting_structure": "a calculated one from the Open Quantum Materials Database"}, "values": {"is_altermagnet": false, "largest_spin_moment_within_a_sphere_μB": 3.9}, "ground_state": {"method": "r²SCAN+U+rVV10", "program": "dft", "energy_above_hull_meV_per_atom": 32, "magnetic_order": "antiferromagnetic"}, "notes_on_the_results": {"notes": ["It isn't an altermagnet, since a translation takes one spin's atoms to the other's, which makes the two spins' bands the same at every k-point. None of the orders that were searched is one.", "The remaining notes are on the crystal's structure and ground state.", "Another structure of this formula, one from the Materials Project in space group P2_1/c, lies 9 meV per atom below the crystal."]}}